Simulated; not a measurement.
{"material": "amorphous SiO₂/largely crystalline HfO₂ with an oxide layer of 50% V and 50% Zr", "family": "dipole layers between amorphous silica and largely crystalline hafnia", "design": {"dopant": "V", "codopant": "Zr", "share": 50}, "added_cations_1e14_per_cm2": {"V": 3.63, "Zr": 3.63}, "method": "Learned potentials made this structure. NEP89 quenched the two films, and PET-MAD relaxed them, and then, with every mass set to 25 u, melted the middle of the stack at 5000 K, held it at 3200 K for 4.5 ps, cooled it to 1400 K in 9 ps and then to 100 K, and relaxed it. r²SCAN at 500 eV (PAW, Γ point, dipole correction) then relaxed it for up to 12 steps, towards 0.12 eV/Å. Atoms tagged 0 stayed where the potentials put them, and those tagged 2 moved as one body. The undoped stacks' and crystalline oxides' values were calculated beforehand in the DFT code, with the same PAW files. A threshold shift is the vacuum step of a blank, which is the same stack with a layer of HfO₂, less this stack's.", "check_against_measurements": "This method missed its check: for six elements, differences between mean shifts were 0.32 V off, where 0.25 was allowed and predicting no change gives 0.44. That supports a large change's direction, and not its size. The other quantities are unchecked. No measured shift was compared for V. No measured shift was compared for Zr.", "limits": "There is no silicon channel, gate metal or fixed charge, and the layer was put at the interface by hand. The potentials have no explicit long-range electrostatics. PET-MAD's energies favour large dipoles more than r²SCAN's do, so it probably exaggerates differences between layers. The slab's free faces can set its gap. The melt's height is fixed by an assumed volume for each oxide, which the added thickness mostly repeats.", "note": "This is one small glass. Its step scatters from glass to glass by 0.6 to 1.2 V, depending on the layer, so only the mean of many is a prediction. A state's shares are as the DFT code divides it among the atoms, and another division would give other shares.", "zero_of_the_shifts": "The blank only adds HfO₂ to HfO₂, which should shift nothing, yet its vacuum step lies 0.26 ± 0.05 V from that of the stack with no layer, for an unknown cause. So the zero of these shifts is unsure by about that much, and those from the blank were mostly more negative than the measured ones. This layer's mean shift is negative from the blank and positive from the stack with no layer, so the calculation doesn't show which way it moves a threshold.", "threshold_shift_of_all_cells_V": {"mean": -0.211, "standard_error": 0.069, "cells": 127, "mean_from_the_stack_with_no_layer": 0.052}, "r2SCAN": {"vacuum_step_hafnia_less_silica_eV": -0.981, "slab_gap_eV": 2.248, "highest_filled_state_shares": {"O": 0.94, "Si": 0.0, "Hf": 0.05, "Zr": 0.0, "V": 0.0}, "lowest_empty_state_shares": {"O": 0.26, "Si": 0.0, "Hf": 0.02, "Zr": 0.02, "V": 0.69}, "threshold_shift_V": 0.207, "largest_force_left_eV_per_angstrom": 0.105, "dopants": {"V": {"effective_coordination_number": 3.66, "oxygen_bond_angstrom": 1.708, "share_of_its_oxygens_on_Si": 0.38, "share_of_its_oxygens_on_Hf": 0.31}, "Zr": {"effective_coordination_number": 5.1, "oxygen_bond_angstrom": 2.068, "share_of_its_oxygens_on_Si": 0.27, "share_of_its_oxygens_on_Hf": 0.59}}, "Si_O_Si_bridges": 41, "oxygens_on_one_Si": 14, "O_O_bonds": 0}, "structure_from_the_learned_potentials": {"cell_angstrom": [10.5, 10.5, 30.0], "elements": "O O O O O O Si O O O O Si O Si O O O O O O Si Si O O O Si O O Si Si O O Si O O O Si Si O O O Si O Si O Si O O O O O Si Si Si O O Si Si O Si O Si O Si O O O Si O O O Si O O O Hf O O O Hf Hf Hf O O O Hf Hf O O O O O O O O O O O Hf O O Hf O Hf O Hf O O Hf Hf O O Hf O O Hf Hf Hf O O O O O Hf Hf Hf O O O O O O Hf O O O Hf Hf O O Hf Hf O O O Zr Zr O O O O O O O V O O V V O Zr O O Zr O V O O O O", "tags": "10001101011011010100010001101011110100110100101110011000110110110010001012112222121121221212222111111221211221212112211222212111121221121112221211111111111111111111111111", "positions_angstrom": [[1.234, 6.403, 16.529], [0.661, 9.747, 8.372], [6.392, 0.08, 6.107], [7.056, 6.276, 7.997], [6.695, 8.142, 10.672], [6.499, 4.588, 9.882], [3.548, 4.322, 8.619], [2.016, 1.332, 15.085], [1.014, 5.761, 5.749], [1.553, 9.05, 10.765], [4.362, 6.352, 17.122], [2.032, 4.522, 6.048], [2.232, 7.448, 12.601], [7.636, 9.087, 9.799], [0.21, 8.219, 6.254], [8.499, 2.204, 9.674], [8.786, 9.761, 7.097], [3.907, 5.266, 9.895], [6.623, 9.384, 8.522], [3.448, 2.837, 9.266], [7.683, 5.137, 8.928], [4.623, 7.918, 16.585], [4.848, 4.446, 7.65], [6.923, 8.059, 6.172], [3.56, 4.6, 5.396], [9.843, 6.851, 9.556], [5.043, 3.754, 11.813], [0.083, 6.417, 8.161], [1.55, 10.211, 9.666], [8.781, 2.547, 8.121], [8.033, 10.399, 10.671], [0.443, 6.789, 10.714], [0.962, 7.907, 11.762], [3.535, 7.76, 15.344], [0.452, 0.403, 5.994], [9.503, 1.784, 12.034], [10.4, 6.648, 6.55], [6.131, 1.59, 6.675], [9.425, 6.664, 14.88], [8.458, 9.056, 14.68], [1.228, 3.154, 5.599], [9.015, 7.776, 13.796], [7.602, 1.926, 7.234], [0.953, 1.858, 6.56], [9.018, 8.272, 9.447], [5.069, 4.354, 6.043], [8.744, 5.749, 9.97], [10.208, 8.193, 12.772], [7.806, 7.219, 12.858], [2.431, 1.623, 7.17], [10.278, 2.245, 7.614], [0.542, 1.268, 12.058], [8.216, 1.463, 11.09], [3.51, 1.493, 8.362], [5.62, 2.829, 5.723], [5.017, 1.381, 7.828], [6.421, 7.585, 12.135], [5.911, 2.86, 12.849], [8.871, 6.285, 6.064], [5.234, 4.974, 10.807], [0.827, 0.908, 10.493], [7.275, 6.494, 6.405], [5.429, 6.262, 11.809], [0.677, 0.289, 14.887], [2.263, 4.556, 7.66], [8.531, 4.134, 7.99], [5.391, 8.433, 13.002], [10.399, 9.663, 6.927], [6.222, 5.468, 5.65], [3.064, 0.186, 9.171], [2.711, 1.901, 18.941], [7.186, 9.444, 6.986], [1.05, 9.47, 15.75], [4.059, 10.244, 24.591], [7.825, 0.418, 17.04], [7.414, 0.396, 19.097], [9.295, 2.597, 22.59], [7.555, 7.804, 24.546], [7.561, 10.246, 24.594], [5.806, 3.845, 24.174], [5.614, 2.869, 20.419], [7.558, 1.186, 23.069], [5.609, 4.239, 18.851], [7.467, 4.086, 20.695], [4.057, 2.551, 24.541], [9.526, 7.63, 20.259], [4.061, 6.431, 23.068], [9.308, 0.067, 22.78], [5.844, 6.754, 19.036], [4.056, 4.994, 24.599], [9.299, 1.36, 18.984], [2.301, 2.591, 22.589], [0.562, 4.991, 24.604], [9.303, 7.845, 22.588], [5.81, 0.068, 22.777], [4.97, 4.143, 15.954], [9.13, 6.354, 18.557], [2.525, 3.556, 16.846], [2.075, 2.88, 20.576], [4.092, 1.416, 20.942], [2.483, 6.926, 18.887], [5.811, 9.096, 24.166], [5.804, 2.594, 22.586], [2.213, 8.099, 20.521], [7.556, 4.996, 24.603], [9.169, 2.921, 20.383], [3.995, 9.178, 20.65], [0.552, 2.549, 24.544], [9.305, 3.846, 24.178], [5.742, 8.031, 20.533], [5.81, 5.315, 22.784], [5.975, 9.532, 19.228], [7.558, 6.434, 23.074], [5.684, 1.528, 18.924], [7.528, 5.262, 16.592], [2.312, 9.093, 24.167], [0.562, 6.428, 23.071], [0.188, 10.376, 19.432], [3.718, 4.06, 20.422], [2.317, 7.84, 22.582], [7.551, 2.553, 24.547], [4.065, 7.802, 24.539], [9.31, 5.319, 22.792], [4.086, 0.125, 19.161], [4.058, 1.182, 23.066], [9.666, 5.76, 16.609], [7.634, 6.879, 20.827], [7.469, 1.493, 20.86], [0.431, 3.857, 20.204], [0.567, 7.799, 24.538], [6.913, 1.951, 11.935], [2.31, 5.313, 22.781], [9.309, 9.098, 24.172], [2.128, 9.779, 19.045], [8.687, 9.486, 19.824], [0.56, 10.24, 24.597], [4.127, 5.671, 19.179], [1.724, 8.308, 17.27], [3.821, 8.891, 17.583], [2.306, 0.065, 22.778], [0.557, 1.181, 23.071], [2.308, 3.845, 24.174], [0.766, 1.247, 17.529], [5.811, 7.844, 22.582], [0.592, 1.348, 20.9], [3.927, 7.098, 13.454], [2.993, 5.31, 15.924], [0.093, 8.504, 18.374], [1.796, 2.256, 12.496], [10.1, 3.895, 16.29], [0.632, 6.638, 20.964], [9.859, 1.109, 15.327], [4.12, 6.693, 20.942], [0.591, 0.137, 13.25], [7.214, 9.82, 15.694], [5.729, 6.214, 14.596], [3.748, 0.906, 17.012], [3.037, 1.475, 13.54], [2.432, 1.874, 17.18], [6.768, 3.708, 13.949], [7.401, 5.256, 18.993], [8.544, 3.573, 18.471], [3.281, 0.026, 12.991], [9.476, 2.158, 16.987], [3.163, 5.287, 14.059], [6.309, 4.834, 15.306], [6.111, 8.512, 16.301], [4.651, 2.155, 13.635], [6.392, 0.27, 14.768], [0.491, 9.116, 20.926]]}, "structure_after_r2SCAN": {"cell_angstrom": [10.5, 10.5, 30.0], "elements": "O O O O O O Si O O O O Si O Si O O O O O O Si Si O O O Si O O Si Si O O Si O O O Si Si O O O Si O Si O Si O O O O O Si Si Si O O Si Si O Si O Si O Si O O O Si O O O Si O O O Hf O O O Hf Hf Hf O O O Hf Hf O O O O O O O O O O O Hf O O Hf O Hf O Hf O O Hf Hf O O Hf O O Hf Hf Hf O O O O O Hf Hf Hf O O O O O O Hf O O O Hf Hf O O Hf Hf O O O Zr Zr O O O O O O O V O O V V O Zr O O Zr O V O O O O", "tags": "10001101011011010100010001101011110100110100101110011000110110110010001012112222121121221212222111111221211221212112211222212111121221121112221211111111111111111111111111", "positions_angstrom": [[1.376, 6.134, 16.41], [0.661, 9.747, 8.372], [6.392, 0.08, 6.107], [7.056, 6.276, 7.997], [6.731, 8.094, 10.666], [6.513, 4.508, 9.837], [3.548, 4.322, 8.619], [2.159, 1.057, 14.972], [1.014, 5.761, 5.749], [1.587, 8.988, 10.721], [4.486, 6.074, 16.994], [2.032, 4.522, 6.048], [2.412, 7.334, 12.447], [7.653, 9.045, 9.78], [0.21, 8.219, 6.254], [8.547, 2.176, 9.671], [8.786, 9.761, 7.097], [3.931, 5.244, 9.907], [6.623, 9.384, 8.522], [3.448, 2.837, 9.266], [7.683, 5.137, 8.928], [4.778, 7.646, 16.494], [4.848, 4.446, 7.65], [6.923, 8.059, 6.172], [3.56, 4.6, 5.396], [9.852, 6.821, 9.557], [5.063, 3.646, 11.768], [0.083, 6.417, 8.161], [1.568, 10.176, 9.653], [8.781, 2.547, 8.121], [8.11, 10.336, 10.635], [0.487, 6.72, 10.675], [1.083, 7.807, 11.712], [3.647, 7.553, 15.276], [0.452, 0.403, 5.994], [9.531, 1.698, 12.044], [10.4, 6.648, 6.55], [6.131, 1.59, 6.675], [9.517, 6.423, 14.805], [8.587, 8.852, 14.596], [1.228, 3.154, 5.599], [9.151, 7.565, 13.741], [7.602, 1.926, 7.234], [0.953, 1.858, 6.56], [9.033, 8.236, 9.417], [5.069, 4.354, 6.043], [8.734, 5.741, 9.98], [10.393, 8.016, 12.803], [7.962, 7.059, 12.748], [2.431, 1.623, 7.17], [10.278, 2.245, 7.614], [0.572, 1.191, 12.038], [8.27, 1.394, 11.06], [3.51, 1.493, 8.362], [5.62, 2.829, 5.723], [5.017, 1.381, 7.828], [6.546, 7.461, 12.113], [5.951, 2.733, 12.774], [8.871, 6.285, 6.064], [5.266, 4.881, 10.781], [0.845, 0.872, 10.47], [7.275, 6.494, 6.405], [5.545, 6.145, 11.783], [0.801, 0.041, 14.776], [2.263, 4.556, 7.66], [8.531, 4.134, 7.99], [5.541, 8.268, 13.044], [10.399, 9.663, 6.927], [6.222, 5.468, 5.65], [3.064, 0.186, 9.171], [2.894, 1.624, 18.793], [7.186, 9.444, 6.986], [1.181, 9.204, 15.599], [4.213, 9.935, 24.452], [7.936, 0.149, 16.904], [7.569, 0.112, 18.962], [9.449, 2.288, 22.45], [7.709, 7.495, 24.406], [7.715, 9.937, 24.454], [5.96, 3.536, 24.034], [5.769, 2.571, 20.283], [7.712, 0.877, 22.929], [5.78, 3.959, 18.743], [7.639, 3.787, 20.577], [4.211, 2.242, 24.401], [9.675, 7.347, 20.12], [4.215, 6.122, 22.928], [9.462, -0.242, 22.64], [5.987, 6.479, 18.882], [4.21, 4.685, 24.46], [9.449, 1.087, 18.835], [2.455, 2.282, 22.449], [0.715, 4.682, 24.464], [9.457, 7.536, 22.448], [5.964, -0.241, 22.637], [5.102, 3.897, 15.84], [9.276, 6.083, 18.432], [2.672, 3.273, 16.68], [2.239, 2.578, 20.445], [4.239, 1.123, 20.809], [2.644, 6.643, 18.753], [5.965, 8.787, 24.026], [5.958, 2.285, 22.446], [2.355, 7.81, 20.386], [7.71, 4.687, 24.464], [9.34, 2.625, 20.262], [4.138, 8.878, 20.51], [0.705, 2.24, 24.404], [9.459, 3.537, 24.038], [5.891, 7.729, 20.397], [5.964, 5.006, 22.644], [6.14, 9.258, 19.143], [7.712, 6.125, 22.934], [5.838, 1.247, 18.784], [7.672, 4.977, 16.493], [2.466, 8.784, 24.027], [0.716, 6.119, 22.932], [0.336, 10.09, 19.287], [3.865, 3.764, 20.278], [2.471, 7.531, 22.442], [7.705, 2.244, 24.407], [4.219, 7.493, 24.4], [9.464, 5.01, 22.652], [4.243, -0.178, 19.026], [4.212, 0.873, 22.926], [9.83, 5.494, 16.511], [7.782, 6.583, 20.686], [7.628, 1.191, 20.724], [0.598, 3.559, 20.088], [0.721, 7.49, 24.398], [6.922, 1.83, 11.844], [2.464, 5.004, 22.642], [9.463, 8.788, 24.032], [2.273, 9.499, 18.9], [8.858, 9.202, 19.651], [0.713, 9.931, 24.457], [4.276, 5.385, 19.05], [1.892, 8.045, 17.131], [4.007, 8.606, 17.52], [2.46, -0.244, 22.638], [0.711, 0.872, 22.931], [2.461, 3.536, 24.034], [0.936, 0.982, 17.388], [5.965, 7.534, 22.442], [0.744, 1.052, 20.754], [4.047, 6.929, 13.387], [3.12, 5.034, 15.798], [0.26, 8.215, 18.221], [1.813, 2.184, 12.502], [10.288, 3.642, 16.161], [0.779, 6.351, 20.817], [9.988, 0.86, 15.221], [4.283, 6.386, 20.806], [0.686, -0.022, 13.132], [7.313, 9.59, 15.577], [5.852, 6.03, 14.56], [3.896, 0.587, 16.861], [3.109, 1.341, 13.418], [2.603, 1.586, 17.044], [6.873, 3.556, 13.832], [7.56, 4.976, 18.894], [8.748, 3.328, 18.353], [3.348, -0.046, 12.718], [9.645, 1.924, 16.868], [3.296, 5.098, 13.929], [6.438, 4.625, 15.224], [6.255, 8.26, 16.197], [4.722, 2.01, 13.582], [6.49, 0.048, 14.652], [0.636, 8.83, 20.783]]}, "run_times": ["melt and quench of 2 cells with the learned potential PET-MAD, 64 runs (170 atoms): 2,926 to 6,431 s each on 4 vCPUs (AMD EPYC, Intel Xeon).", "r²SCAN relaxation, 128 runs (170 atoms): 110 to 1,240 s each on 16 vCPUs (AMD EPYC, Intel Xeon).", "HSE06 single point, 3 runs (170 atoms): 637 to 2,384 s each on 16 vCPUs (AMD EPYC, Intel Xeon)."]}